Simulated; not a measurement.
{"formula": "Mg6Rh5Pt", "space_group": "Immm", "property": "optical response and colour of a metal", "method": {"name": "r²SCAN", "program": "dft", "known_error": "In our tests on 21 metals, its reflectance near 633 nm missed the measured one by 4 percentage points in the median, but by 19 to 28 in copper, TiN and AuAl₂, and in an earlier test by 38 in VN."}, "notes": ["The spectrum is that of independent particles, without local fields or spin–orbit coupling. The free electrons' damping isn't calculated, but taken as 0.1 eV. The transitions between bands are smeared by 0.1 eV, and their lifetimes, which would smooth peaks and dips, are left out.", "A reflectance is a flat surface's at normal incidence, and the colour is that of its mirror reflection in daylight. They and ε are means over polarisations. The film is free-standing and has that mean ε, and the sunlight is AM1.5G. The sphere is far smaller than the wavelength, and a value for a range is a mean over photon energy.", "The lowest plasmon is taken as the first energy at which ε₁ rises through zero with an ε₂ under 2, or under 5 if that zero is sharp. The strongest peak of energy loss can lie far higher. Over 8 eV ε₁ often grazes zero, so the plasmon can be many eV wide, and another zero could have counted. Its energy hasn't been tested against measurement."], "structure": {"cell": {"a": 4.377, "b": 6.191, "c": 13.131}, "sites": [["Mg", "4g", 0, 0.2458, 0], ["Mg", "8l", 0, 0.2521, 0.3323], ["Rh", "2b", 0, 0.5, 0.5], ["Rh", "4i", 0, 0, 0.1676], ["Rh", "4j", 0.5, 0, 0.3347], ["Pt", "2c", 0.5, 0.5, 0]], "relaxed_in": "r²SCAN", "starting_structure": "a calculated one from the Alexandria database"}, "values": {"unscreened_plasma_energy_of_free_electrons_eV": 6.32, "least_unscreened_plasma_energy_over_polarisations_eV": 5.95, "polarisation_of_plasmon_and_onset": "none, as they are those of the mean ε", "lowest_plasmon_eV": 15.27, "interband_onset_eV": null, "reflectance_percent": {"450 nm": 54, "550 nm": 58, "633 nm": 59, "650 nm": 59}, "permittivity_at_633_nm": {"ε1": -6.7, "ε2": 14}, "interband_ε2": {"0.5 eV": 38, "0.75 eV": 22, "1 eV": 14, "1.25 eV": 9.6, "1.5 eV": 10, "2 eV": 13, "3 eV": 8.0, "5 eV": 5.8}, "plasmonic_quality_−ε1/ε2_at_633_nm": 0.47, "colour_CIELAB": {"L*": 81, "a*": -1, "b*": 4, "C*": 4}, "sunlight_absorbed_by_an_opaque_piece_percent": 31, "daylight_through_a_10_nm_film_percent": 32, "width_of_hyperbolic_range_eV": 0.0, "absorption_of_a_small_sphere_in_water_um2_per_um3": {"400 to 700 nm": 25, "700 to 1350 nm": 6.1}, "mean_interband_ε2_from_800_to_2500_nm": 17}, "ground_state": {"method": "r²SCAN", "program": "dft", "energy_above_hull_meV_per_atom": 0, "magnetic_order": "none"}, "notes_on_the_results": {"notes": ["The free electrons' plasma energy is 6.32 eV (6.4 along a, 6.6 along b and 6.0 along c). The mean ε₁ first rises through zero at 6.98 eV, but with an ε₂ of 2.3 that is too damped to count as a plasmon. With such a loss a zero counts only if its width is under a fifth of its energy, and this one's width is 3.77 eV. The lowest zero that is sharp, or has little loss, is the plasmon at 15.27 eV.", "Up to 8 eV, the mean ε₂ of the transitions between bands has a local peak of 14 at 1.9 eV. It is already over 1 at 0.3 eV, the lowest energy that is looked at, so no onset is given. A clear window, in which it stays under 1 just above the plasmon, is looked for only where the plasmon lies under 5 eV.", "The absorption of a small sphere of it in water has no strong, clear peak between 0.5 and 5 eV, but rises to 80 μm² per μm³ by 5 eV. The sphere's plasmon needs ε₁ near −3.5 and a small ε₂.", "From 4.59 eV to 4.70 eV, ε₁ is negative for one polarisation and positive for another, and that is the widest of several such stretches. But to count as hyperbolic it has to be larger in size than ε₂ in both, and no such range is 0.05 eV wide. Within that stretch it comes nearest at 4.64 eV, where ε is −0.62 + 6.0i along a, 0.10 + 5.7i along b and −0.40 + 6.3i along c."]}, "run_times": {"this_property": ["r²SCAN single point with independent-particle optics (12 atoms, 320 k-points, 160-point k-mesh for the optics, 169 bands, k·p interpolation between the k-points): 5.9 min on 4 vCPUs (Intel Xeon)."]}}